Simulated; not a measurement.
{"formula": "CsZnPO4", "space_group": "Pnma", "property": "spin–orbit splittings at the band edges", "method": {"name": "r²SCAN with spin–orbit coupling", "program": "dft", "known_error": "In our tests on 11 semiconductors with no atom heavier than tellurium, r²SCAN's split-off energies were typically 5% under the measured ones (in Carrier and Wei, arXiv:cond-mat/0403409), while its gaps are usually too narrow, and its spin splittings have had only one test against measurement (Sakano et al., arXiv:1205.3005)."}, "notes": ["The bands, and so the gap, were made self-consistent with spin–orbit coupling, with no atom moved.", "The crystal has an inversion, which with time reversal keeps every level twofold, so no band's spins are split.", "Coordinates of k are in the reciprocal axes of the conventional cell.", "The remaining notes are on the crystal's structure and ground state.", "The gap in r²SCAN is typically 20 to 30% too narrow, by our tests."], "caution": "The crystal's structure or ground state is in some doubt; see the notes after the results.", "values": {"r²SCAN_gap_without_the_coupling_eV": 4.78, "r²SCAN_gap_with_the_coupling_eV": 4.78, "valence_top_at": "near k = (0.33, 0, 0)", "conduction_bottom_at": "Γ", "valence_spin_splitting_meV": 0, "valence_spin_splitting_coefficient_α_eV_Å": 0, "conduction_spin_splitting_meV": 0, "conduction_spin_splitting_coefficient_α_eV_Å": 0}, "structure": {"cell": {"a": 8.806, "b": 5.523, "c": 9.723}, "sites": [["Cs", "4c", 0.0046, 0.25, 0.2084], ["Zn", "4c", 0.3231, 0.25, 0.9175], ["P", "4c", 0.2129, 0.25, 0.5775], ["O", "4c", 0.0398, 0.25, 0.5782], ["O", "4c", 0.2764, 0.25, 0.7238], ["O", "8d", 0.2257, 0.5245, 1.0015]], "relaxed_in": "r²SCAN", "starting_structure": "a calculated one from the Materials Project"}, "ground_state": {"method": "r²SCAN", "program": "dft", "energy_above_hull_meV_per_atom": 15, "magnetic_order": "none"}, "notes_on_the_results": {"notes": ["Without the coupling, neither edge is a threefold level that lies clear of the other bands, so no split-off energy is given.", "The remaining notes are on the crystal's structure and ground state.", "The crystal lies 15 meV per atom above another structure of this formula, one from the Materials Project in space group P2_1/c."]}, "run_times": {"this_property": ["r²SCAN+SOC single point with band energies (28 atoms, 24 k-points, with a search for the band edges over many further k-points): 31 s on 16 vCPUs (AMD EPYC)."]}}